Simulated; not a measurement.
{"formula": "CuNbN2", "space_group": "R-3m", "property": "core-level binding energy in X-ray photoemission", "of": {"line": "N 1s"}, "method": {"name": "HSE06 without the valence electrons' spin–orbit coupling, with a core electron taken out of one atom in a supercell of 64 atoms, and the valence electrons relaxed (ΔSCF)", "program": "dft", "known_error": "In our tests without moments, this calculation in HSE06 missed 25 measured lines of B to Ti by 0.45 eV on average, mostly on the low side."}, "notes": ["The hole leaves the supercell charged. The DFT code adds 0.14 eV for its periodic images, with the electrons' permittivity of 13.8 to 17.9 that it gives in r²SCAN.", "Counted from the valence band's top, an energy tells as much of that top as of the atom's charge, and a spectrum that is counted from the Fermi level would lie higher.", "The energies are the calculation's own, with no measured line to set their scale. In the supercell, the DFT code's search for a lower state of the electrons was off. Satellites, vibrations and surfaces are left out."], "caution": "The crystal's structure or ground state is in some doubt; see the notes after the results.", "structure": {"cell": {"a": 3.145, "c": 17.35}, "sites": [["Cu", "3a", 0, 0, 0], ["Nb", "3b", 0, 0, 0.5], ["N", "6c", 0, 0, 0.1058]], "relaxed_in": "r²SCAN", "starting_structure": "a calculated one from the Materials Cloud three-dimensional crystals database, as copied in the data set Massive Atomic Diversity"}, "values": {"binding_energy_from_the_valence_band_top_eV": 394.95, "counted_from": "the valence band's top"}, "ground_state": {"method": "r²SCAN", "program": "dft", "energy_above_hull_meV_per_atom": 137, "magnetic_order": "none"}, "notes_on_the_results": {"notes": ["The same calculation in plain r²SCAN gives 395.90 eV. Part of that difference is the core's own, and alike in all of the element's crystals.", "The energies include +0.21 eV, by which a finer search of the k-points moves their zero in the ground state's own functional.", "The remaining notes are on the crystal's structure and ground state.", "In r²SCAN, a gap as narrow as this crystal's is often half the real one, or less."]}, "run_times": {"this_property": ["HSE06 single point (4 atoms, 432 k-points): 6 s on 16 vCPUs (Intel Xeon).", "r²SCAN DFPT permittivity and Born charges with their ground state (4 atoms, 722 k-points, 1,728-point k-mesh for the density and further k-points of its own for the field's response): 88 s on 4 vCPUs (Intel Xeon).", "pydefect, image-charge correction: 2 s on 4 vCPUs (AMD EPYC).", "HSE06 ΔSCF core-level binding energy from a ground state and a spin-polarised core-hole run (64 atoms, 3×3×3 k-mesh): 41 min on 32 vCPUs (Intel Xeon).", "r²SCAN single point (4 atoms, 432 k-points): 4 s on 4 vCPUs (AMD EPYC).", "r²SCAN ΔSCF core-level binding energy from a ground state and a spin-polarised core-hole run (64 atoms, 3×3×3 k-mesh): 2.7 min on 16 vCPUs (Intel Xeon).", "Together these used 23 vCPU-hours."]}}